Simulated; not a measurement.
{"formula": "ZnSn3(P2O7)2", "space_group": "P2_1/c", "property": "effective masses", "method": {"name": "r²SCAN without spin–orbit coupling or phonons, as the bare bands' conductivity masses, averaged over each edge's carriers at 300 K", "program": "The DFT code and BoltzTraP2 26.3.1", "known_error": "In our tests against HSE06 with spin–orbit coupling, r²SCAN's mean masses were 8% off for the electrons of 12 semiconductors and 13% off for the holes of nine, which were mostly too light."}, "notes": ["A carrier's mass is the harmonic mean over directions.", "The distance to the next band is the least at one k-point, among the states within 0.1 eV of the edge.", "Spin–orbit coupling on its heavy atoms can change the masses markedly.", "Values are capped at 50 mₑ. A heavier mass is only rough, and the interpolation's noise can make it far too light.", "Coordinates of k are in the reciprocal axes of the conventional cell.", "The remaining notes are on the crystal's structure and ground state.", "The gap of an oxide of Zn, Cd, In or tetravalent Sn in r²SCAN is often half the real one."], "values": {"electron_mass_mₑ": 2.4, "electron_masses_by_direction_mₑ": {"along a": 1.5, "along b": 1.9, "normal to the ab plane": 35}, "electron_density_of_states_mass_mₑ": 4.6, "effective_density_of_conduction_states_at_300_K_per_cm3": 2.5e+20, "conduction_bottom_at": "zone-boundary point k = (0.5, 0, 0)", "distance_to_the_next_conduction_band_eV": 0.0, "hole_mass_mₑ": 1.7, "hole_masses_by_direction_mₑ": {"along b": 1.1, "along a": 1.2, "normal to the ab plane": "over 50"}, "hole_density_of_states_mass_mₑ": 5.1, "effective_density_of_valence_states_at_300_K_per_cm3": 2.9e+20, "valence_top_at": "zone-boundary point k = (0, 0.5, 0.5)", "distance_to_the_next_valence_band_eV": 0.0}, "structure": {"cell": {"a": 8.476, "b": 7.509, "c": 9.747, "beta": 102.37}, "sites": [["Zn", "2a", 0, 0, 0], ["Sn", "2b", 0.5, 0, 0], ["Sn", "4e", 0.2952, 0.1403, 0.4692], ["P", "4e", 0.0574, 0.0554, 0.697], ["P", "4e", 0.3078, 0.7134, 0.1752], ["O", "4e", 0.0921, 0.0865, 0.8556], ["O", "4e", 0.1305, 0.6336, 0.1739], ["O", "4e", 0.1209, 0.5402, 0.866], ["O", "4e", 0.14, 0.1969, 0.6236], ["O", "4e", 0.2682, 0.6105, 0.5979], ["O", "4e", 0.388, 0.5765, 0.0938], ["O", "4e", 0.4041, 0.7258, 0.3235]], "relaxed_in": "r²SCAN", "starting_structure": "a calculated one from the Materials Project"}, "ground_state": {"method": "r²SCAN", "program": "dft", "energy_above_hull_meV_per_atom": 88, "magnetic_order": "none"}, "notes_on_the_results": {"notes": ["Holes, whose edge lies at the zone-boundary point k = (0, 0.5, 0.5): 1.11 mₑ along b, 1.20 along a and 69 normal to the ab plane, with a harmonic mean of 1.72. Their density-of-states mass, with all bands and valleys, is 5.10 mₑ. Two bands meet at the edge, to within 5 meV."]}, "run_times": {"this_property": ["r²SCAN single point with band energies, 7 runs (44 atoms, 18 k-points): from 5 s (bands at 1 k-point) to 2.9 min (bands at 320 k-points) on 16 vCPUs, summing to 8.9 min.", "BoltzTraP2, band interpolation and Boltzmann transport (44 atoms, 4 bands, 656 irreducible k-points): 12 s on 4 vCPUs (AMD EPYC).", "Together these used 2.4 vCPU-hours."]}}